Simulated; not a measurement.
{"formula": "Se2S", "space_group": "P1", "property": "lattice thermal conductivity", "of": {"temperature_K": 600}, "method": {"name": "the phonons' Boltzmann equation by relaxation times, with three-phonon and isotope scattering, and wave-like tunnelling between branches, on forces from r²SCAN+rVV10", "program": "The DFT code and phono3py 4.13, with our own scripts for the force constants", "known_error": "In our tests near 300 K, some in PBEsol, crystals that were too anharmonic for this method or had imaginary modes came out at 0.3 to 4 times the measured value."}, "notes": ["Se and S are ordered here on sites with like surroundings, over which a real sample may mix them at random. The conductivity is the ordered model's. Scattering by disorder is left out, so the disordered alloy's may be several times lower, above all where it mixes unlike masses.", "An element's sites are numbered in the order in which the structure lists them.", "Wavevectors q are in the reciprocal axes of the conventional cell.", "The remaining notes are on the crystal's structure and ground state.", "The gap in r²SCAN+rVV10 is typically 20 to 30% too narrow, by our tests."], "caution": "Some of these results are doubtful; see the notes after them.", "structure": {"cell": {"a": 4.681, "b": 4.646, "c": 8.367, "alpha": 86.82, "beta": 70.66, "gamma": 85.27}, "sites": [["Se", "1a", 0, 0, 0], ["Se", "1a", -0.0009, 0.3594, 0.3966], ["Se", "1a", 0.3167, 1.0237, 0.4926], ["Se", "1a", 0.7984, 0.6817, 0.8636], ["S", "1a", 0.6353, 0.3498, 0.0663], ["S", "1a", 0.5599, 0.3081, 0.5997]], "relaxed_in": "r²SCAN+rVV10", "starting_structure": "a calculated one from the Alexandria database"}, "values": {"conductivity_W_per_m_K": null}, "ground_state": {"method": "r²SCAN+rVV10", "program": "dft", "energy_above_hull_meV_per_atom": 56, "magnetic_order": "none"}, "notes_on_the_results": {"notes": ["The conductivity isn't settled, since the fitted force constants give imaginary phonons, among them a long sound wave of 5i cm⁻¹ at q = (0, 0, 1/9) (in the Brillouin zone of P1), with 83% of its kinetic energy on Se (23% on Se4 and 20% on Se1) and 17% on S, which may be the fit's error or a real instability.", "With the imaginary modes simply left out, phono3py gives 0.33 W/(m K) at 600 K, as a mean over directions, with principal values from 0.14 to 0.45. That is by relaxation times and tunnelling, and without four-phonon scattering. It may be far off, and counts as no value. In our test in DFT, five real crystals with modes of up to 110i cm⁻¹ came out at 0.3 to 1.9 times their measured conductivities.", "Its harmonic spectrum, by frozen waves, leaves it unsettled whether any mode is imaginary.", "The remaining notes are on the crystal's structure and ground state.", "The crystal's relaxation moved far from the starting structure.", "Another structure of this formula, one built by analogy with a form of TeSe₂, in space group C2, lies 20 meV per atom below the crystal."]}, "run_times": {"this_property": ["Drawing of randomly displaced supercells: 1 s on 4 vCPUs (Intel Xeon).", "r²SCAN+rVV10 single point, 122 runs: from 5 s (30 atoms, 2×2×2 k-mesh) to 23 s (30 atoms, 3×3×3 k-mesh) on 16 vCPUs (AMD EPYC), summing to 20 min.", "r²SCAN+rVV10 single point, 178 runs: from 12 s (18 atoms, 12 k-points) to 23 s (30 atoms, 6 k-points) on 4 vCPUs (AMD EPYC), summing to 50 min.", "r²SCAN DFPT permittivity and Born charges with their ground state (6 atoms, 90 k-points, further k-points of its own for the field's response): 26 s on 16 vCPUs (AMD EPYC).", "phono3py, harmonic phonons, after a fit of force constants to given forces (6 atoms, 2,025 q-points): 2.4 min on 16 vCPUs (AMD EPYC).", "phono3py, phonon Boltzmann transport by relaxation times with three-phonon scattering, after a fit of force constants to given forces (6 atoms, 2,025 q-points): 7.3 min on 16 vCPUs (AMD EPYC).", "Together these used 11 vCPU-hours."]}}